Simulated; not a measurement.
{"formula": "Ca2In2O5", "space_group": "Pnma", "property": "spin–orbit splittings at the band edges", "method": {"name": "r²SCAN with spin–orbit coupling", "program": "dft", "known_error": "In our tests on 11 semiconductors with no atom heavier than tellurium, r²SCAN's split-off energies were typically 5% under the measured ones (in Carrier and Wei, arXiv:cond-mat/0403409), while its gaps are usually too narrow, and its spin splittings have had only one test against measurement (Sakano et al., arXiv:1205.3005)."}, "notes": ["The bands, and so the gap, were made self-consistent with spin–orbit coupling, with no atom moved.", "The crystal has an inversion, which with time reversal keeps every level twofold, so no band's spins are split.", "The remaining notes are on the crystal's structure and ground state.", "The gap of an oxide of Zn, Cd, In or tetravalent Sn in r²SCAN is often half the real one."], "caution": "The crystal's structure or ground state is in some doubt; see the notes after the results.", "structure": {"cell": {"a": 5.847, "b": 15.05, "c": 5.807}, "sites": [["Ca", "8d", 0.0603, 0.1105, 0.4831], ["In", "4a", 0, 0, 0], ["In", "4c", 0.0748, 0.25, 0.9545], ["O", "4c", 0.4273, 0.25, 0.8801], ["O", "8d", 0.054, 0.6399, 0.8888], ["O", "8d", 0.1995, 0.5298, 0.3038]], "relaxed_in": "r²SCAN", "starting_structure": "a calculated one from the Materials Project"}, "values": {"r²SCAN_gap_without_the_coupling_eV": 1.84, "r²SCAN_gap_with_the_coupling_eV": 1.84, "valence_top_at": "Γ", "conduction_bottom_at": "Γ", "valence_spin_splitting_meV": 0, "valence_spin_splitting_coefficient_α_eV_Å": 0, "conduction_spin_splitting_meV": 0, "conduction_spin_splitting_coefficient_α_eV_Å": 0}, "ground_state": {"method": "r²SCAN", "program": "dft", "energy_above_hull_meV_per_atom": 70, "magnetic_order": "none"}, "notes_on_the_results": {"notes": ["Without the coupling, neither edge is a threefold level that lies clear of the other bands, so no split-off energy is given.", "The remaining notes are on the crystal's structure and ground state.", "Learned potentials relaxed some other structures of this formula and put them higher, and DFT didn't calculate them, so one may still be lower."]}, "run_times": {"this_property": ["r²SCAN+SOC single point with band energies (36 atoms, 18 k-points, with a search for the band edges over many further k-points): 56 s on 16 vCPUs (AMD EPYC)."]}}